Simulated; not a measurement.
{"formula": "C12H14Br2N2O4Zn", "space_group": "P-1", "property": "refractive index and optical absorption", "method": {"name": "r²SCAN+rVV10 by independent particles, moved to HSE06's gap, without excitons, local fields, phonons or spin–orbit coupling", "program": "dft", "known_error": "In our tests on three crystals of molecules or rare-gas atoms the refractive index was 6 to 9% too high, partly because their relaxed cells are denser than the measured ones."}, "notes": ["Local fields, which are strong in a molecule or a molecular ion, would lower the index most along its bonds, and can halve the birefringence, though they hardly changed a carbonate's.", "The onsets rest on HSE06's gap, which is too narrow in such crystals, and leave out excitons, which lower a real edge and so take back much of that error, or reverse it. In our two tests, that gap lay 0.3 and 0.4 eV above the measured edge of absorption.", "The remaining notes are on the crystal's structure and ground state.", "In a crystal of molecules, the gap in r²SCAN+rVV10 was typically 35 to 45% narrower than by G₀W₀ in our tests."], "caution": "The crystal's structure or ground state is in some doubt; see the notes after the results.", "values": {"refractive_index_at_long_wavelengths": 1.77, "electronic_permittivity": 3.15, "refractive_index_at_589_nm": 1.82, "refractive_index_at_589_nm_by_polarisation": {"at 54° from a": 1.77, "at 34° from c": 1.81, "at 25° from b": 1.88}, "birefringence_at_long_wavelengths": 0.1, "birefringence_at_589_nm": 0.113, "abbe_number": 21, "onset_of_direct_absorption_at_1_per_μm_eV": 4.24, "onset_above_band_gap_eV": 0.04, "onset_of_direct_absorption_at_10_per_μm_eV": 4.54, "direct_absorption_at_589_nm_per_μm": 0, "efficiency_of_an_ideal_solar_cell_0.5_μm_thick_by_direct_absorption_percent": 0.0}, "structure": {"cell": {"a": 7.123, "b": 8.049, "c": 14.244, "alpha": 72.4, "beta": 73.86, "gamma": 81.56}, "sites": [["N", "2i", 0.1173, 0.289, 0.3803], ["N", "2i", 0.2116, 0.6048, 0.0803], ["H", "2i", 0.0366, 0.053, 0.0786], ["H", "2i", 0.1447, 0.3126, 0.5161], ["H", "2i", 0.1186, 0.2351, 0.9708], ["H", "2i", 0.1019, 0.2536, 0.2448], ["H", "2i", 0.1774, 0.6059, 0.9405], ["H", "2i", 0.1957, 0.6598, 0.3983], ["H", "2i", 0.286, 0.0041, 0.5689], ["H", "2i", 0.2334, -0.0538, 0.2855], ["H", "2i", 0.2349, 0.0225, 0.9747], ["H", "2i", 0.2622, 0.6047, 0.2161], ["H", "2i", 0.3949, 0.5404, 0.4475], ["H", "2i", 0.4778, 0.7657, 0.8442], ["H", "2i", 0.4332, 0.2378, 0.867], ["H", "2i", 0.4442, 0.7079, 0.3317], ["Zn", "2i", 0.122, 0.4587, 0.7397], ["C", "2i", 0.17, 0.2237, 0.4694], ["C", "2i", 0.1435, 0.1906, 0.3155], ["C", "2i", 0.1622, 0.1115, 0.0205], ["C", "2i", 0.2476, 0.0553, 0.4966], ["C", "2i", 0.2192, 0.02, 0.3394], ["C", "2i", 0.2694, 0.6467, 0.9774], ["C", "2i", 0.2708, -0.0515, 0.432], ["C", "2i", 0.3169, 0.6471, 0.1342], ["C", "2i", 0.3421, 0.6674, 0.4061], ["C", "2i", 0.4354, 0.7336, 0.9263], ["C", "2i", 0.4516, 0.2223, 0.0197], ["C", "2i", 0.486, 0.7335, 0.0863], ["O", "2i", 0.0506, 0.517, 0.126], ["O", "2i", 0.0444, 0.4551, 0.3579], ["O", "2i", 0.3387, 0.7839, 0.4651], ["O", "2i", 0.2896, 0.1409, 0.0751], ["Br", "2i", 0.1802, 0.1599, 0.7458], ["Br", "2i", 0.3628, 0.6481, 0.7129]], "relaxed_in": "r²SCAN+rVV10", "starting_structure": "a measured one from the Crystallography Open Database"}, "ground_state": {"method": "r²SCAN+rVV10", "program": "dft", "energy_above_hull_meV_per_atom": 327, "magnetic_order": "none"}, "notes_on_the_results": {"notes": ["Every transition is moved up by 0.91 eV, which makes the least direct gap 4.20 eV, as in HSE06. That is also its band gap.", "The transition across r²SCAN+rVV10's least direct gap, at Γ, is weak: its Kane energy 2|p|²/m is 0.05 eV, as a mean over polarisations. That is summed over the 2 transitions within about 0.03 eV of the lowest. The first transition at that point whose mean Kane energy is 1 eV or more lies 0.48 eV higher.", "Some polarisation reaches 1 per μm at 4.20 eV, and at 4.55 eV all of them do, a spread of 0.35 eV. The first polarisation lies at 51° from c and the last along c, 53° apart.", "Up to 11 eV, the mean ε₂, smoothed by 0.1 eV, has peaks of 5.6 at 4.8 eV and 3.0 at 6.6 eV.", "The remaining notes are on the crystal's structure and ground state.", "The crystal's relaxation moved far from the starting structure.", "Its volume ends 9% smaller than in the measured structure from which it began. The calculation leaves out thermal and zero-point expansion."]}, "run_times": {"this_property": ["HSE06 single point with band energies (70 atoms, 12 k-points, bands at 6 k-points): 62 s on 32 vCPUs (Intel Xeon).", "r²SCAN+rVV10 single point with independent-particle optics (70 atoms, 24 k-points, 12-point k-mesh for the optics, 298 bands, k·p interpolation between the k-points): 75 s on 16 vCPUs (Intel Xeon).", "r²SCAN+rVV10 single point with independent-particle optics (70 atoms, 24 k-points, 1 k-point for the optics, 100 empty bands): 27 s on 16 vCPUs (AMD EPYC).", "Together these used 60 vCPU-minutes."]}}